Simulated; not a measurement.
{"formula": "Sc2Ni2Zn", "space_group": "C2/c", "property": "Bader charges", "method": {"name": "r²SCAN, with Bader's analysis of the density", "program": "our DFT code", "known_error": "In our tests on over 100 crystals, our DFT code's and VASP's mean charges of an element differed by 0.01 e in the median, and by about 0.3 e at most, in perchlorates, where our DFT code's match a calculation with all the electrons."}, "notes": ["A Bader charge is not an oxidation state: in a salt it's usually smaller, and in an alloy it also counts how the atoms share the space.", "Our own script averages the atoms' charges, and gives any maximum of the density on a bond between two like atoms of a non-metal or metalloid to those atoms.", "Electrons between the atoms, as in an electride, count as an atom's unless the density has a maximum there."], "values": {"mean_charges_e": {"Sc": 1.5, "Ni": -1.19, "Zn": -0.61}, "mean_basin_volumes_Å3": {"Sc": 11.6, "Ni": 18.6, "Zn": 18.1}}, "structure": {"cell": {"a": 8.894, "b": 4.987, "c": 7.365, "beta": 106.04}, "sites": [["Sc", "8f", 0.1475, 0.1573, 0.1472], ["Ni", "8f", 0.1362, 0.3581, 0.5037], ["Zn", "4e", 0, 0.6683, 0.25]], "relaxed_in": "r²SCAN", "starting_structure": "a calculated one from the Alexandria database"}, "ground_state": {"method": "r²SCAN", "program": "our DFT code", "energy_above_hull_meV_per_atom": 23, "magnetic_order": "none"}, "notes_on_the_results": {"notes": ["The remaining notes are on the crystal's structure and ground state.", "The crystal lies 23 meV per atom above another structure of this formula, one from OQMD in space group Immm."]}, "run_times": {"this_property": ["Our DFT code, r²SCAN single point with Bader charges (10 atoms, 576 k-points): 15 s on 16 vCPUs (AMD EPYC)."]}}